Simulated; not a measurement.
{"material": "amorphous C₇₃H₂₇ at 2.692 g/cm³", "nominal_atomic_percent": {"C": 73.0, "H": 27.0}, "how_its_cells_were_made": "Learned potentials (NEPs) cooled 6 melts of about 126 atoms (starting temperature 4000 K) at 8.8 K/ps, at the stated density. Of several coolings of each, the amorphous one of lowest energy was annealed by the learned potential PET-MAD. The amorphous ones were 3 from NEP89. VASP, in r²SCAN+rVV10 without spin, then relaxed each glass's atoms at 0 K. Springs hindered gas molecules from forming while it was hot. The density is an input. So fast a quench leaves far more dangling bonds than a real film has, and the composition may really crystallise or unmix.", "cell": "Number 3 of 3. One cell's values scatter about the glass's.", "atoms_in_the_cell": {"C": 92, "H": 34}, "structure": {"method": "A learned potential's quench, last relaxed in r²SCAN+rVV10 by our DFT code.", "cubic_cell_side_angstrom": 8.891, "positions_angstrom": {"C": [[0.2, 1.34, 7.74], [1.96, 2.86, 6.69], [2.25, 4.33, 8.86], [6.07, 3.83, 2.99], [4.18, 0.75, 3.79], [4.48, 0.9, 2.48], [0.07, 7.4, 6.76], [6.8, 7.51, 5.88], [2.52, 4.68, 5.08], [1.99, 8.77, 3.09], [3.35, 8.68, 7.84], [4.75, 0.96, 6.17], [3.18, 7.36, 7.64], [2.72, 0.7, 4.15], [5.88, 1.04, 2.0], [8.4, 5.01, 8.18], [5.57, 1.37, 7.14], [3.52, 5.1, 4.03], [8.85, 3.13, 3.21], [8.66, 8.33, 1.38], [2.6, 3.14, 5.27], [4.93, 8.01, 0.77], [2.81, 5.2, 6.5], [4.97, 1.49, 8.52], [6.17, 5.83, 8.87], [1.13, 5.23, 4.7], [6.02, 1.77, 0.68], [6.4, 3.18, 0.7], [5.99, 5.21, 3.68], [3.04, 2.36, 1.59], [7.37, 5.53, 4.23], [3.13, 4.35, 2.7], [1.06, 8.86, 0.79], [2.16, 0.18, 1.8], [0.16, 4.7, 5.77], [0.57, 5.02, 7.17], [3.03, 2.09, 7.31], [5.39, 7.13, 5.81], [3.86, 2.51, 8.28], [0.7, 2.02, 6.63], [0.66, 2.23, 4.16], [0.06, 7.43, 5.27], [2.41, 7.44, 5.38], [7.63, 6.98, 4.72], [7.25, 8.43, 8.15], [1.72, 4.98, 2.3], [7.29, 3.01, 3.41], [1.88, 4.27, 7.38], [2.35, 6.67, 6.65], [5.19, 0.93, 4.8], [5.11, 6.81, 8.83], [7.56, 7.67, 3.43], [3.32, 0.73, 6.65], [2.43, 0.11, 5.53], [7.21, 5.8, 7.73], [7.89, 5.29, 1.72], [2.18, 2.25, 4.07], [0.81, 1.36, 0.19], [6.24, 7.61, 2.79], [6.46, 5.47, 1.41], [7.43, 1.87, 5.46], [4.17, 4.35, 1.45], [6.51, 1.12, 4.47], [1.2, 4.55, 0.96], [6.91, 1.5, 3.1], [1.19, 7.48, 3.2], [1.85, 6.52, 2.17], [6.18, 8.41, 1.54], [7.55, 7.24, 7.2], [7.46, 8.3, 0.73], [1.24, 6.87, 4.59], [3.38, 0.92, 1.42], [3.4, 3.38, 0.52], [4.13, 0.3, 0.11], [6.58, 5.02, 6.53], [8.79, 4.9, 0.64], [5.72, 4.12, 1.6], [5.78, 6.2, 2.55], [8.27, 5.29, 3.01], [4.19, 5.29, 7.06], [1.02, 6.47, 7.32], [6.97, 1.72, 6.9], [7.09, 3.21, 4.92], [2.76, 2.89, 2.8], [4.89, 4.98, 4.68], [0.05, 1.86, 5.34], [7.83, 0.78, 7.61], [5.24, 5.64, 6.01], [0.66, 4.67, 3.36], [8.69, 7.88, 2.74], [4.1, 6.4, 8.08], [7.58, 4.61, 5.41]], "H": [[6.04, 3.23, 5.13], [0.04, 8.49, 5.01], [3.67, 2.96, 5.42], [3.35, 7.22, 4.91], [1.42, 0.38, 5.77], [5.49, 8.04, 3.44], [6.36, 3.52, 8.56], [3.37, 6.13, 3.76], [7.22, 2.69, 7.34], [6.89, 8.58, 5.76], [4.89, 3.94, 4.94], [0.41, 3.67, 5.72], [1.14, 6.63, 8.39], [1.72, 1.92, 0.14], [5.28, 3.19, 3.38], [7.45, 3.22, 0.96], [6.93, 1.34, 0.28], [5.01, 7.41, 4.83], [2.91, 6.75, 2.17], [4.47, 4.32, 7.48], [0.44, 8.37, 7.07], [4.83, 7.7, 6.52], [1.42, 8.26, 8.85], [4.73, 6.27, 2.35], [0.13, 1.9, 0.86], [7.86, 1.05, 2.82], [2.77, 5.3, 0.01], [1.51, 6.79, 1.19], [4.2, 7.72, 1.53], [6.26, 4.08, 6.95], [5.62, 4.96, 8.56], [0.22, 2.93, 2.17], [4.09, 5.33, 1.01], [6.18, 8.55, 8.01]]}}, "density": {"method": "It's an input.", "g_per_cm3": 2.69}, "pressure": {"method": "The static pressure at that density, in r²SCAN+rVV10 by our DFT code.", "known_error": "It was within 1.5 GPa of VASP's in 19 films. It depends on the quench, and isn't a prediction of a deposited film's stress.", "caution": "Some of these results are doubtful; see the notes after them.", "gpa": 16.6, "notes_on_the_results": {"caution": ["At this density the quenched network is strongly compressed, so the values below aren't those of a film that is free of stress."]}}, "thermal_conductivity": {"method": "Calculated by the harmonic theory of Allen and Feldman, in r²SCAN+rVV10 without spin, by our plane-wave PAW DFT code. That relaxed the cell's atoms again at its volume, to 0.003 eV/Å, and found its force constants by perturbation theory, at 500 eV and the k-point (¼, ¼, ¼). They were interpolated to 4×4×4 wavevectors. The long-ranged forces of the Born charges are left out in this cell, where the filled and empty levels at that k-point, which may be a defect's, lie within 0.5 eV, and the levels there are smeared by 0.05 eV. A mode's diffusivity sums its couplings to the others by the heat flux, and we gave that sum's delta function a Gaussian's standard deviation of 2.8 meV, which is four spacings of the lower half of the modes. The modes have Bose–Einstein statistics, and the structure is frozen at every temperature. Anharmonicity, the long free paths of sound waves, any electrons' heat and a film's interfaces are left out.", "known_error": "It failed its check, and can read far too low. For 17 films of silicon nitride, silicon and carbon at room temperature, it gave a median 0.7 of the measured value, and 0.4 to 1.0 for eight in ten. It told them apart no better than one constant does. Hydrogenated silicon came out at a third of the measured value, and a bulk diamond-like carbon at under a tenth. Three carbon films read 0.8 to 1.5 at room temperature, and 0.4 to 0.9 at 100 K.", "cautions": ["Some of these results are doubtful; see the notes after them."], "at_300_k_w_per_m_k": 1.95, "along_x_y_and_z_at_300_k_w_per_m_k": [2.06, 1.38, 2.42], "by_temperature_w_per_m_k": {"100 K": 0.443, "150 K": 0.842, "200 K": 1.25, "250 K": 1.63, "300 K": 1.95, "400 K": 2.46, "500 K": 2.8, "600 K": 3.03}, "notes_on_the_results": {"cautions": ["In this cell, halving or doubling the Gaussian changes the value at 300 K by 14%.", "In this cell, halving or doubling the Gaussian changes the value at 100 K by 43%."]}}, "notes_on_the_results": {"remarks": ["3 of the 6 melts ended with crystallites or stacked layers, and are left out."]}, "run_times": ["r²SCAN+rVV10 relaxation, perturbation theory and Allen–Feldman sums in our DFT code (126 atoms): 335 s on 16 vCPUs (AMD EPYC)."]}